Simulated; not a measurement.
{"formula": "Sr2Au3Sn4Bi", "space_group": "P-4m2", "property": "optical response and colour of a metal", "method": {"name": "r²SCAN", "program": "dft", "known_error": "In our tests on 21 metals, its reflectance near 633 nm missed the measured one by 4 percentage points in the median, but by 19 to 28 in copper, TiN and AuAl₂, and in an earlier test by 38 in VN."}, "notes": ["The spectrum is that of independent particles, without local fields or spin–orbit coupling. The free electrons' damping isn't calculated, but taken as 0.1 eV. The transitions between bands are smeared by 0.1 eV, and their lifetimes, which would smooth peaks and dips, are left out.", "A reflectance is a flat surface's at normal incidence, and the colour is that of its mirror reflection in daylight. They and ε are means over polarisations. The film is free-standing and has that mean ε, and the sunlight is AM1.5G. The sphere is far smaller than the wavelength, and a value for a range is a mean over photon energy.", "r²SCAN puts the filled d bands of Au too high, so any transitions from them begin too low, in a true metal by some tenths of an eV.", "The lowest plasmon is taken as the first energy at which ε₁ rises through zero with an ε₂ under 2, or under 5 if that zero is sharp. The strongest peak of energy loss can lie far higher. Over 8 eV ε₁ often grazes zero, so the plasmon can be many eV wide, and another zero could have counted. Its energy hasn't been tested against measurement.", "The remaining notes are on the crystal's structure and ground state.", "r²SCAN puts grey tin, the reference for Sn, about 0.1 eV per atom too far below white tin, the metal (against the real difference in Mehl et al., arXiv:2010.07168). So a metal's formation energy can be about 0.1 eV too high for each Sn atom, as our fit to measured intermetallics also finds, with a wide scatter. That changes its energy above the hull only where elemental Sn is a competing phase."], "values": {"unscreened_plasma_energy_of_free_electrons_eV": 3.44, "least_unscreened_plasma_energy_over_polarisations_eV": 1.81, "polarisation_of_plasmon_and_onset": "across c", "lowest_plasmon_eV": 11.65, "interband_onset_eV": null, "reflectance_percent": {"450 nm": 57, "550 nm": 57, "633 nm": 58, "650 nm": 58}, "permittivity_at_633_nm": {"ε1": -1.7, "ε2": 23}, "interband_ε2": {"0.5 eV": 78, "0.75 eV": 50, "1 eV": 29, "1.25 eV": 23, "1.5 eV": 24, "2 eV": 22, "3 eV": 14, "5 eV": 5.3}, "plasmonic_quality_−ε1/ε2_at_633_nm": 0.08, "colour_CIELAB": {"L*": 80, "a*": 1, "b*": 0, "C*": 1}, "sunlight_absorbed_by_an_opaque_piece_percent": 39, "daylight_through_a_10_nm_film_percent": 22, "width_of_hyperbolic_range_eV": 0.0, "absorption_of_a_small_sphere_in_water_um2_per_um3": {"400 to 700 nm": 15, "700 to 1350 nm": 5.0}, "mean_interband_ε2_from_800_to_2500_nm": 37}, "structure": {"cell": {"a": 4.86, "c": 11.503}, "sites": [["Sr", "2g", 0, 0.5, 0.2618], ["Au", "1a", 0, 0, 0], ["Au", "2g", 0, 0.5, 0.6234], ["Sn", "1c", 0.5, 0.5, 0.5], ["Sn", "1d", 0, 0, 0.5], ["Sn", "2g", 0, 0.5, 0.8547], ["Bi", "1b", 0.5, 0.5, 0]], "relaxed_in": "r²SCAN", "starting_structure": "a calculated one from the Alexandria database"}, "ground_state": {"method": "r²SCAN", "program": "dft", "energy_above_hull_meV_per_atom": 99, "magnetic_order": "none"}, "notes_on_the_results": {"notes": ["The free electrons' plasma energy is 3.44 eV (4.0 across c and 1.8 along c). The plasmon is given for light polarised across c, where the crystal conducts best. With the transitions between bands, the lowest plasmon lies at 11.65 eV, where that polarisation's ε₁ rises through zero and ε₂, with the free electrons' part, is 0.68.", "For light polarised across c, the ε₂ of the transitions between bands is already over 1 at 0.3 eV, the lowest energy that is looked at, so no onset is given. A clear window, in which it stays under 1 just above the plasmon, is looked for only where the plasmon lies under 5 eV.", "At 633 nm, by axis, ε is −5.1 + 20i across c and 5.0 + 28i along c. Depending on the polarisation, it reflects 59% across c and 57% along c, a contrast of 2 points.", "The absorption of a small sphere of it in water has no strong, clear peak between 0.5 and 5 eV, but rises to 99 μm² per μm³ by 5 eV. The sphere's plasmon needs ε₁ near −3.5 and a small ε₂.", "From 0.81 eV to 2.20 eV, ε₁ is negative for one polarisation and positive for another, and that is the widest of several such stretches. But to count as hyperbolic it has to be larger in size than ε₂ in both, and no such range is 0.05 eV wide. Within that stretch it comes nearest at 1.19 eV, where ε is −12 + 27i across c and 9.0 + 20i along c."]}, "run_times": {"this_property": ["r²SCAN single point with independent-particle optics (10 atoms, 256 k-points, 128-point k-mesh for the optics, 160 bands, k·p interpolation between the k-points): 76 s on 4 vCPUs (AMD EPYC)."]}}